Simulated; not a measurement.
{"formula": "Co8Pd", "space_group": "I4/mmm", "property": "surface energy and work function", "of": {"face": "(1 0 0)", "terminations": ["Co, with 2 Co at 0.08 Å beneath it as cut", "Co2Pd, with Co at 1.23 Å beneath it as cut"]}, "method": {"name": "r²SCAN on a slab", "program": "dft", "known_error": "In our r²SCAN tests on four faces of Fe and Ni, work functions were 0.25 to 1.0 eV too low, and Fe's mean surface energy matched measurement; other magnets' are untested."}, "notes": ["The slab was started in the crystal's magnetic order, and no other was tried at the face.", "The surface stress is rough: in our test on one face of a metal, it went from 0.8 to 1.9 N/m with the mesh and the thickness.", "The moments are sizes, for each element's outermost atoms, however deep those lie. Each is within a sphere whose radius is about 0.4 of its atom's shortest bond, so a change in that bond at the face changes the value by that alone.", "The cut breaks 48.3 Co–Co (2.46 to 2.62 Å) and 18.6 Co–Pd (2.56 to 2.57 Å) bonds per nm², for the two new faces together.", "The slab's two sides differ, so its energy and stress are their means, and any pair of numbers is in the order of the terminations.", "The slab is bare and stoichiometric. A learned potential (PET-OMat) chose its cut and starting positions, from which r²SCAN relaxed it, with its middle held. A reconstruction may have been missed, and no other thickness was tried.", "The remaining notes are on the crystal's structure and ground state.", "r²SCAN puts the magnetic metals Cr, Fe and Co too low in energy beside many of their compounds, so one that has been made can seem unstable, most of all where that element is among its competing phases.", "r²SCAN can give a metal moments that are too large, or that the real one lacks, and can choose the wrong order."], "structure": {"cell": {"a": 7.598, "c": 3.545}, "sites": [["Co", "8h", 0.3275, 0.3275, 0], ["Co", "8i", 0.3382, 0, 0], ["Pd", "2a", 0, 0, 0]], "relaxed_in": "r²SCAN", "starting_structure": "a calculated one from the Alexandria database", "slab": {"atoms": 27, "thickness_A": 11.4, "surface_cell": {"a": 3.54, "b": 7.6, "gamma": 90.0}}}, "values": {"mean_surface_energy_J_per_m2": 2.42, "work_function_eV": [4.4, 4.55], "mean_tensile_surface_stress_averaged_over_directions_N_per_m": 1.8, "outer_atoms_move_out_from_slab_middle_A": [{"Co": -0.12}, {"Co": -0.22, "Pd": 0.06}], "moment_within_spheres_of_topmost_atoms_μB": [{"Co": 2.1, "Pd": 0.3}, {"Co": 2.11, "Pd": 0.28}], "their_moment_within_spheres_in_the_crystal_μB": [{"Co": 1.99, "Pd": 0.31}, {"Co": 1.99, "Pd": 0.31}]}, "ground_state": {"method": "r²SCAN", "program": "dft", "energy_above_hull_meV_per_atom": 42, "magnetic_order": "ferromagnetic"}, "run_times": {"this_property": ["The learned potential PET-OMat, first guess at the structure, which DFT may not use (9 atoms): 11 s on 4 vCPUs (AMD EPYC).", "The learned potential PET-OMat, screening and relaxations of candidate slabs, 3 runs (at most 96 atoms): from 53 s (1 face) to 3.3 min (12 faces) on 16 vCPUs (AMD EPYC), summing to 5.2 min.", "r²SCAN relaxation in a fixed cell (45 atoms, 25 k-points, spin-polarised, cell with vacuum, 5 steps): 98 s on 16 vCPUs (Intel Xeon).", "r²SCAN relaxation in a fixed cell (18 atoms, 121 k-points, spin-polarised, cell with vacuum, 5 steps): 6 s on one H100 GPU.", "r²SCAN relaxation in a fixed cell (27 atoms, 55 k-points, spin-polarised, cell with vacuum, 6 steps): 6.2 min on 4 vCPUs (Intel Xeon 6975P-C).", "r²SCAN single point (45 atoms, 64 k-points, spin-polarised, cell with vacuum): 8 s on one H100 GPU.", "r²SCAN single point, 2 runs (9 atoms, spin-polarised): 76 s (2,048 k-points) and 19 min (2,304 k-points) on 4 vCPUs.", "r²SCAN single point, 3 runs (spin-polarised): from 49 s (9 atoms, 3,328 k-points) to 3.0 min (27 atoms, 128 k-points, cell with vacuum) on 16 vCPUs, summing to 5.0 min.", "Together these used 4.9 vCPU-hours and 14 s of an H100.", "These runs were for 3 cuts of its faces together."]}}